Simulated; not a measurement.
{"formula": "CaPt2Au4", "space_group": "I4/mmm", "property": "optical response and colour of a metal", "method": {"name": "r²SCAN", "program": "dft", "known_error": "In our tests on 21 metals, its reflectance near 633 nm missed the measured one by 4 percentage points in the median, but by 19 to 28 in copper, TiN and AuAl₂, and in an earlier test by 38 in VN."}, "notes": ["The spectrum is that of independent particles, without local fields or spin–orbit coupling. The free electrons' damping isn't calculated, but taken as 0.1 eV. The transitions between bands are smeared by 0.1 eV, and their lifetimes, which would smooth peaks and dips, are left out.", "A reflectance is a flat surface's at normal incidence, and the colour is that of its mirror reflection in daylight. They and ε are means over polarisations. The film is free-standing and has that mean ε, and the sunlight is AM1.5G. The sphere is far smaller than the wavelength, and a value for a range is a mean over photon energy.", "r²SCAN puts the filled d bands of Au too high, so any transitions from them begin too low, in a true metal by some tenths of an eV.", "The lowest plasmon is taken as the first energy at which ε₁ rises through zero with an ε₂ under 2, or under 5 if that zero is sharp."], "values": {"unscreened_plasma_energy_of_free_electrons_eV": 4.59, "least_unscreened_plasma_energy_over_polarisations_eV": 3.56, "polarisation_of_plasmon_and_onset": "across c", "lowest_plasmon_eV": null, "interband_onset_eV": null, "reflectance_percent": {"450 nm": 47, "550 nm": 51, "633 nm": 60, "650 nm": 61}, "permittivity_at_633_nm": {"ε1": -6.5, "ε2": 16}, "interband_ε2": {"0.5 eV": 42, "0.75 eV": 53, "1 eV": 41, "1.25 eV": 30, "1.5 eV": 22, "2 eV": 15, "3 eV": 12, "5 eV": 6.3}, "plasmonic_quality_−ε1/ε2_at_633_nm": 0.41, "colour_CIELAB": {"L*": 77, "a*": 5, "b*": 5, "C*": 7}, "sunlight_absorbed_by_an_opaque_piece_percent": 39, "daylight_through_a_10_nm_film_percent": 32, "width_of_hyperbolic_range_eV": 0.0, "absorption_of_a_small_sphere_in_water_um2_per_um3": {"400 to 700 nm": 20, "700 to 1350 nm": 4.8}, "mean_interband_ε2_from_800_to_2500_nm": 39}, "structure": {"cell": {"a": 6.896, "c": 5.461}, "sites": [["Ca", "2a", 0, 0, 0], ["Pt", "4d", 0, 0.5, 0.25], ["Au", "8h", 0.2978, 0.2978, 0]], "relaxed_in": "r²SCAN", "starting_structure": "a calculated one from the Alexandria database"}, "ground_state": {"method": "r²SCAN", "program": "dft", "energy_above_hull_meV_per_atom": 39, "magnetic_order": "none"}, "notes_on_the_results": {"notes": ["The free electrons' plasma energy is 4.59 eV (5.0 across c and 3.6 along c). The plasmon is given for light polarised across c, where the crystal conducts best. That polarisation's ε₁ first rises through zero at 4.15 eV, but with an ε₂ of 7.4 that is too damped to count as a plasmon. That polarisation has no plasmon up to 24 eV.", "Up to 8 eV, the mean ε₂ of the transitions between bands has a local peak of 53 at 0.7 eV. For light polarised across c, the ε₂ of the transitions between bands is already over 1 at 0.3 eV, the lowest energy that is looked at, so no onset is given.", "At 633 nm, depending on the polarisation, it reflects 58% across c and 63% along c, a contrast of 5 points.", "The absorption of a small sphere of it in water has no strong, clear peak between 0.5 and 5 eV, but rises to 71 μm² per μm³ by 5 eV. The sphere's plasmon needs ε₁ near −3.5 and a small ε₂.", "From 1.22 eV to 1.72 eV, ε₁ is negative for one polarisation and positive for another, and that is the widest of several such stretches. But to count as hyperbolic it has to be larger in size than ε₂ in both, and no such range is 0.05 eV wide. Within that stretch it comes nearest at 1.60 eV, where ε is −13 + 17i across c and 3.8 + 29i along c."]}, "run_times": {"this_property": ["r²SCAN single point with independent-particle optics (7 atoms, 8×8×8 k-mesh, 116 bands, k·p interpolation between the k-points): 63 s on 4 vCPUs (AMD EPYC)."]}}